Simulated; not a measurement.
{"formula": "SrCaZnP2", "space_group": "Cmc2_1", "property": "band gap under pressure", "method": {"name": "r²SCAN, from cells of slightly less and more volume with the shape and atoms relaxed, at 0 K", "program": "our DFT code", "known_error": "In our tests of r²SCAN on nine mostly stiff crystals without moments, the gap's dE/d ln V was on average 1.0 eV from the measured one and its dE/dP 7 meV per GPa, though a soft crystal's error per GPa can be many times that."}, "caution": "Some of these results are doubtful; see the notes after them.", "values": {"gap_slope_with_pressure_meV_per_GPa": null, "gap_slope_with_log_volume_eV": null, "least_direct_gap_slope_with_log_volume_eV": -1.69, "hydrostatic_bulk_modulus_GPa": 43.3}, "structure": {"cell": {"a": 4.075, "b": 16.369, "c": 7.348}, "sites": [["Sr", "4a", 0, 0.0315, 0], ["Ca", "4a", 0, 0.2065, 0.33], ["Zn", "4a", 0, 0.3789, 0.1061], ["P", "4a", 0, 0.171, 0.7285], ["P", "4a", 0, 0.4235, 0.7988]], "relaxed_in": "r²SCAN", "starting_structure": "a calculated one, made by putting other elements into a structure from the Materials Project or the Crystallography Open Database and relaxing it with the learned potential PET-OMat"}, "ground_state": {"method": "r²SCAN", "program": "our DFT code", "energy_above_hull_meV_per_atom": 62, "band_gap_eV": 0.61, "magnetic_order": "none"}, "repeats": [{"of": "a calculation under pressure", "report": ["Where the record gives no value, any figure that this repeat has for it isn't a value either.", "This is VASP's calculation of the response to pressure, in r²SCAN, after the crystal was relaxed again.", "Under pressure: with 2% less and more volume (steps of 0.02 in ln V), and the shape and atoms relaxed, the pressure changes by +0.91 and −0.83 GPa, which is a bulk modulus of 43.6 GPa.", "The r²SCAN gap changes by +29 meV when squeezed and by −22 meV when stretched, so dE/d ln V is −1.26 eV and dE/dP is 28.8 meV per GPa.", "The least direct gap changes by +33 meV when squeezed and by −33 meV when stretched, so its dE/d ln V is −1.67 eV and its dE/dP is 38.3 meV per GPa.", "To allow for noise, this repeat takes a kink 1.5 times as large as a first run would. It may leave a strained cell's shape less fully relaxed, and doesn't refine its search for the band edges."], "run_times": {"this_calculation": ["The learned potential PET-OMat, finite-difference Hessian to precondition DFT's relaxation, 4 runs (10 atoms): 13 to 14 s each on 4 vCPUs (AMD EPYC), summing to 55 s."]}}], "notes_on_the_results": {"notes": ["With 2% less and more volume (steps of 0.02 in ln V), and the shape and atoms relaxed, the pressure changes by +0.88 and −0.85 GPa, which is a bulk modulus of 43.3 GPa. Each 1% of volume changes a by 0.15%, b by 0.50% and c by 0.35%.", "The r²SCAN gap changes by +31 meV when squeezed and by −18 meV when stretched. Those make no single slope. The squeezed side alone gives a dE/d ln V of −1.55 eV and the stretched side −0.91, and neither counts as a result.", "The least direct gap changes by +33 meV when squeezed and by −35 meV when stretched, so its dE/d ln V is −1.69 eV and its dE/dP is 39.1 meV per GPa.", "The remaining notes are on the crystal's structure and ground state.", "The crystal lies 62 meV per atom above another structure of this formula, one from OQMD in space group Cmc2_1 too but with its atoms arranged differently.", "At its size, the gap in r²SCAN is typically 20 to 40% too narrow, by our tests, and can be under half the real one."]}, "run_times": {"this_property": ["Our DFT code, r²SCAN relaxation in a fixed cell, 8 runs (10 atoms, 162 k-points): from 8 s (1 step) to 19 s (5 steps) on 16 vCPUs (AMD EPYC), summing to 1.7 min.", "Our DFT code, r²SCAN single point with band energies, 3 runs (10 atoms, bands at 28 k-points): from 19 s (120 k-points) to 21 s (135 k-points) on 4 vCPUs (AMD EPYC), summing to 59 s.", "Together these used 32 vCPU-minutes."]}}